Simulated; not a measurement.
{"formula": "InPS4", "space_group": "C2/m", "property": "orbital make-up of the electronic states", "method": {"name": "r²SCAN+rVV10, with Löwdin's projections of the states", "program": "our DFT code", "known_error": "In our tests on 61 crystals, our DFT code and VASP agreed within 0.05 eV on a centre and 1 point on a share nine times in ten, but another choice of orbitals often changes a share by 10 to 60% of itself, and typically moves a centre by 0.1 eV, or by 0.3 for an early metal's d and 0.7 for a metal's p."}, "notes": ["Our DFT code projects the states on free atoms' orbitals, made orthogonal by Löwdin's method, and our own script averages over energy, so counts and shares are approximate.", "A shell's centre is the mean energy of the middle 80% of its filled states, over all its element's atoms, and its marks are the means around their 10% and 90% points. Its count includes its share of the bonds, so a formally empty shell has one too.", "Energies are from the valence-band top, and states are counted down to −17 eV. A shell may have gaps between its marks, so its centre is a mean and needn't be a level. Weight in a distant band can pull a mark far out, and the centre too.", "The shares of the highest filled and the lowest empty state are means over any states that are degenerate with them. Those within 0.3 eV can differ, since a flatter band nearby can outweigh that state.", "The rest of the states lies in shells that aren't named, such as most elements' outer s, or in no orbital, as between the atoms.", "These states are calculated without spin–orbit coupling, which would split In 5p.", "The remaining notes are on the crystal's structure and ground state.", "The gap in r²SCAN+rVV10 is typically 20 to 30% too narrow, by our tests."], "caution": "The crystal's structure or ground state is in some doubt; see the notes after the results.", "values": {"filled_shells": {"In 5s": {"electrons_per_atom": 0.9, "centre_eV": -6.13, "lower_mark_eV": -12.4, "upper_mark_eV": -3.6}, "In 5p": {"electrons_per_atom": 1.5, "centre_eV": null, "lower_mark_eV": null, "upper_mark_eV": -1.8}, "P 3p": {"electrons_per_atom": 2.8, "centre_eV": null, "lower_mark_eV": null, "upper_mark_eV": -4.2}, "S 3p": {"electrons_per_atom": 4.5, "centre_eV": -2.62, "lower_mark_eV": -6.2, "upper_mark_eV": -0.5}}, "shares_within_0.3_eV_of_the_valence_band_top_percent": {"S 3p": 95, "In 5p": 1, "P 3p": 1, "the rest": 2}, "shares_within_0.3_eV_of_the_conduction_band_bottom_percent": {"In 5s": 36, "S 3p": 31, "P 3p": 14, "In 5p": 3, "the rest": 17}, "shares_of_the_highest_filled_state_percent": {"S 3p": 97, "P 3p": 1, "the rest": 2}, "shares_of_the_lowest_empty_state_percent": {"In 5s": 35, "S 3p": 28, "P 3p": 17, "In 5p": 3, "the rest": 17}}, "structure": {"cell": {"a": 11.18, "b": 8.024, "c": 6.104, "beta": 93.38}, "sites": [["In", "4g", 0, 0.2462, 0], ["P", "4i", 0.2004, 0, 0.829], ["S", "4i", 0.1488, 0, 0.1489], ["S", "4i", 0.3855, 0, 0.7899], ["S", "8j", 0.1366, 0.2129, 0.6838]], "relaxed_in": "r²SCAN+rVV10", "starting_structure": "a calculated one from the Open Quantum Materials Database"}, "ground_state": {"method": "r²SCAN+rVV10", "program": "our DFT code", "energy_above_hull_meV_per_atom": 13, "magnetic_order": "none"}, "notes_on_the_results": {"notes": ["Part of In 5p lies far down, among the s bands, which pull its lower mark down to −14.6 eV, and can pull its centre too, which comes out at −6.19 eV, so neither is given as a value.", "Part of P 3p lies far down, among the s bands, which pull its lower mark down to −13.2 eV, and can pull its centre too, which comes out at −7.68 eV, so neither is given as a value.", "The remaining notes are on the crystal's structure and ground state.", "Another structure of this formula, a measured one (COD 2106498) in space group I-4, lies 12 meV per atom below the crystal."]}, "run_times": {"this_property": ["Our DFT code, r²SCAN+rVV10 single point with density of states (12 atoms, 4×4×4 k-mesh, 9×9×9 k-mesh for the density of states): 24 s on 16 vCPUs (AMD EPYC)."]}}